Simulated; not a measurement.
{"formula": "FeGaTeO6", "space_group": "P-31c", "property": "refractive index and optical absorption", "method": {"name": "r²SCAN+U by independent particles, moved to HSE06's gap, without excitons, local fields, phonons or spin–orbit coupling", "program": "dft", "known_error": "We have no test on magnets, and in our tests on 54 other crystals with direct gaps over 1.2 eV, it missed the refractive index measured below the gap by 3% on average."}, "notes": ["In a magnet one shift for all transitions is crude, and those within an ion's own shell, which colour many such crystals, are missing. If p, d or f levels of Te form a band edge, spin–orbit coupling mixes them, which can brighten a weak or forbidden transition, though not one that parity forbids, and can shrink the spread between polarisations.", "The onsets share the error of HSE06's gap. In our tests on 44 magnetic insulators of 3d metals, HSE06 missed the measured gap, mostly an edge of absorption, by 0.7 eV on average, and was usually too wide.", "The remaining notes are on the crystal's structure and ground state.", "In our tests on oxides, the gap in r²SCAN with a U missed measured ones by 0.5 eV on average, and was about as often too wide as too narrow.", "r²SCAN+U can choose the wrong magnetic order, or give one to a crystal that really has none."], "structure": {"cell": {"a": 5.005, "c": 8.782}, "sites": [["Fe", "2b", 0, 0, 0], ["Ga", "2c", "1/3", "2/3", 0.25], ["Te", "2d", "2/3", "1/3", 0.25], ["O", "12i", 0.0073, 0.3476, 0.6303]], "relaxed_in": "r²SCAN+U (U = 2.5 eV on Fe)", "starting_structure": "a calculated one from the Alexandria database"}, "values": {"refractive_index_at_long_wavelengths": 2.07, "electronic_permittivity": 4.3, "refractive_index_at_589_nm": 2.15, "refractive_index_at_589_nm_by_polarisation": {"across c": 2.15, "along c": 2.14}, "birefringence_at_long_wavelengths": 0.027, "birefringence_at_589_nm": 0.012, "abbe_number": 18, "onset_of_direct_absorption_at_1_per_μm_eV": 3.57, "onset_above_band_gap_eV": 0.09, "onset_of_direct_absorption_at_10_per_μm_eV": 3.74, "direct_absorption_at_589_nm_per_μm": 0, "efficiency_of_an_ideal_solar_cell_0.5_μm_thick_by_direct_absorption_percent": 1.0}, "ground_state": {"method": "r²SCAN+U", "program": "dft", "energy_above_hull_meV_per_atom": 71, "magnetic_order": "antiferromagnetic"}, "notes_on_the_results": {"notes": ["Every transition is moved up by 1.07 eV, which makes the least direct gap 3.48 eV, as in HSE06. That is also its band gap.", "The transition across r²SCAN+U's least direct gap, at L, is weak: its Kane energy 2|p|²/m is 0.02 eV, as a mean over polarisations (0.02 across c and 0.00 along c). No transition at that point up to 3.0 eV higher has a mean Kane energy of 1 eV.", "Some polarisation reaches 1 per μm at 3.54 eV, and at 3.66 eV all of them do, a spread of 0.11 eV. By axis, it is first reached at 3.54 eV across c and 3.66 eV along c.", "Up to 10 eV, the mean ε₂, smoothed, has peaks of 3.1 at 3.9 eV, 3.8 at 5.2 eV and 3.2 at 6.8 eV."]}, "run_times": {"this_property": ["HSE06 single point with band energies (18 atoms, 48 k-points, bands at 2 k-points, spin-polarised): 62 s on 16 vCPUs (AMD EPYC).", "r²SCAN+U single point with independent-particle optics, 2 runs (18 atoms, 320 k-points, spin-polarised): 29 s (1 k-point for the optics, 35 empty bands) and 12 min (56 empty bands) on 16 vCPUs (AMD EPYC).", "Together these used 3.5 vCPU-hours."]}}